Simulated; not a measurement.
{"formula": "YFe2GaC", "space_group": "Cmcm", "property": "electric field gradients and quadrupole couplings", "method": {"name": "r²SCAN", "program": "dft", "known_error": "In our tests on 74 crystals, none a known magnet or with a U, 83 quadrupole couplings lay typically 10% from the measured ones, but small ones can be far off, and in four salts with nearly degenerate d orbitals Fe's Mössbauer splittings were mostly 1.6 to 3 times too large."}, "notes": ["The gradients are for atoms at rest. Vzz is the tensor's principal value of largest size. A coupling is the size of eQVzz/h, for the isotope's tabulated quadrupole moment Q (Stone, IAEA, INDC(NDS)-0833, 2021).", "The gradients are those of the magnetic state, whose order, uneven filling of the orbitals or slight distortion can give a site a gradient or an asymmetry that the structure's symmetry forbids. Where it makes a site's atoms differ, the largest is given. An NQR line leaves out the hyperfine field of that order, which would split it.", "The remaining notes are on the crystal's structure and ground state.", "r²SCAN puts the magnetic metals Cr, Fe and Co too low in energy beside many of their compounds, so one that has been made can seem unstable, most of all where that element is among its competing phases.", "r²SCAN can give a metal moments that are too large, or that the real one lacks, and can choose the wrong order."], "caution": "Some of these results are doubtful; see the notes after them.", "values": {"sites": {"Y": {"Vzz_1e21_V_per_m2": 4.95, "asymmetry": 0.09}, "Fe": {"Vzz_1e21_V_per_m2": 3.86, "asymmetry": 0.94}, "Ga": {"Vzz_1e21_V_per_m2": 6.62, "asymmetry": 0.77, "Vzz_axis": "along b", "isotope": "69Ga", "quadrupole_coupling_size_MHz": 27.4, "highest_NQR_line_MHz": 15.0}, "C": {"Vzz_1e21_V_per_m2": -2.24, "asymmetry": 0.24}}}, "structure": {"cell": {"a": 3.642, "b": 10.804, "c": 7.271}, "sites": [["Y", "4c", 0, 0.4621, 0.25], ["Fe", "8f", 0, 0.1653, 0.054], ["Ga", "4c", 0, 0.7371, 0.25], ["C", "4a", 0, 0, 0]], "relaxed_in": "r²SCAN", "starting_structure": "a calculated one, made by putting other elements into a structure from the Materials Project or the Crystallography Open Database and relaxing it with the learned potential PET-OMat"}, "ground_state": {"method": "r²SCAN", "program": "dft", "energy_above_hull_meV_per_atom": 54, "magnetic_order": "antiferromagnetic"}, "notes_on_the_results": {"notes": ["By Löwdin's projections, Ga's p orbital along the axis of Vzz holds 0.84 electrons, and the two across it 0.94 each on average. These counts move charge from anions to cations, so they compare only between sites with like neighbours, and to about 0.03 electron. In our tests an imbalance of under 0.2 electron followed the gradient poorly.", "At Y, Fe and C, a coarser mesh of k-points may change the gradient by up to a quarter, or by 0.04 × 10²¹ V/m² where it is small.", "Where the asymmetry is near 1, Vzz's sign and axis say little."]}, "run_times": {"this_property": ["r²SCAN single point with electric field gradients, 2 runs (20 atoms, spin-polarised): 62 s (300 k-points) and 1.9 min (700 k-points) on 16 vCPUs (AMD EPYC).", "r²SCAN single point (20 atoms, 300 k-points, spin-polarised): 84 s on 16 vCPUs (AMD EPYC).", "Together these used 70 vCPU-minutes."]}}